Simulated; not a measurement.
{"formula": "WSi2", "space_group": "P6_222", "property": "surface energy and band edges", "of": {"face": "(1 0 -1 0)", "terminations": ["W, with 2 Si at 0.65 Å beneath it as cut", "2 Si, with Si at 0.65 Å beneath it as cut"]}, "method": {"name": "r²SCAN on a slab, with HSE06 for the band edges that are marked so", "program": "dft", "known_error": "In our tests on ten faces, ionisation energies were on average 0.4 eV off in HSE06 and 0.8 in r²SCAN, and up to 1.1 and 1.7 too low (MgO), and seven faces' affinities 0.3 and 0.4 eV off on average, and up to 0.9 and 1.2; the surface energy is untested."}, "notes": ["The band edges given are the crystal's own.", "Broken Si–Si bonds may be left dangling, and a face that rebonds can have a far lower energy and other band edges.", "The surface stress is rough: in our test on one face of a metal, it went from 0.8 to 1.9 N/m with the mesh and the thickness.", "The cut breaks 29.7 W–Si (2.58 to 2.67 Å), 23.1 Si–Si (2.56 to 2.67 Å) and 6.6 W–W (3.18 Å) bonds per nm², for the two new faces together.", "The slab's two sides differ, so its energy and stress are their means, and any pair of numbers is in the order of the terminations.", "The slab is bare and stoichiometric. A learned potential (PET-OMat) chose its cut and starting positions, from which r²SCAN relaxed it, with its middle held. A reconstruction may have been missed.", "The values leave out spin–orbit coupling.", "The remaining notes are on the crystal's structure and ground state.", "A real form can lie above another if it is made at high pressure or temperature. DFT can also misrank two forms, as r²SCAN puts rutile above anatase, and hcp Co above bcc.", "In an intermetallic compound, boride, carbide or silicide of a transition metal, the gap in r²SCAN can be too wide as well as too narrow."], "caution": "Some of these results are doubtful; see the notes after them.", "values": {"mean_surface_energy_J_per_m2": 2.4, "ionisation_energy_eV": [4.02, 4.46], "electron_affinity_eV": [3.9, 4.33], "ionisation_energy_hse06_eV": [4.05, 4.53], "electron_affinity_hse06_eV": [3.62, 4.1], "work_function_eV": [4.35, 4.78], "mean_tensile_surface_stress_averaged_over_directions_N_per_m": 3.5, "outer_atoms_move_out_from_slab_middle_A": [{"W": -0.25}, {"Si": 0.06}]}, "measured": ["Measured on WSi2 (I4/mmm): work function 4.7 eV (300 K).", "Measured on WSi2 (I4/mmm): work function 4.62 eV."], "structure": {"cell": {"a": 4.58, "c": 6.609}, "sites": [["W", "3c", 0.5, 0, 0], ["Si", "6i", 0.1636, 0.3272, 0]], "relaxed_in": "r²SCAN", "starting_structure": "a calculated one from the Materials Project", "slab": {"atoms": 45, "thickness_A": 19.8, "surface_cell": {"a": 4.58, "b": 6.61, "gamma": 90.0}}}, "ground_state": {"method": "r²SCAN", "program": "dft", "energy_above_hull_meV_per_atom": 72, "magnetic_order": "none"}, "notes_on_the_results": {"notes": ["The slab has no gap, because its faces have states of their own or charge passes between them. Moments or a larger reconstruction could open a gap and lower the energy.", "In the slab's middle the Fermi level lies 0.3 eV under the crystal's gap. In a thick crystal, charge would pass between the face and the inside and bend the bands, so the ionisation energy and the affinity may be too low by about as much.", "HSE06 was run on a mesh that is coarse for a slab with no gap, so its band edges are less sure.", "Another cut of this face gives 2.24 J/m², as the mean of its two sides.", "Another cut of this face gives 2.42 J/m².", "The remaining notes are on the crystal's structure and ground state.", "The crystal lies 72 meV per atom above another structure of this formula, a measured one (COD 1532195) in space group I4/mmm."]}, "run_times": {"this_property": ["The learned potential PET-OMat, first guess at the structure, which DFT may not use (9 atoms): 9 s on 4 vCPUs (AMD EPYC).", "The learned potential PET-OMat, screening and relaxations of candidate slabs, 3 runs (at most 128 atoms): from 36 s (1 face) to 4.1 min (14 faces) on 16 vCPUs, summing to 5.6 min.", "r²SCAN relaxation in a fixed cell, 21 runs (cell with vacuum): from 7 s (18 atoms, 25 k-points, 5 steps) to 3.9 min (72 atoms, 20 k-points, 6 steps) on 16 vCPUs, summing to 27 min.", "r²SCAN single point, 28 runs: from 12 s (27 atoms, 20 k-points, cell with vacuum) to 4.8 min (108 atoms, 42 k-points, cell with vacuum) on 16 vCPUs, summing to 42 min.", "r²SCAN single point, 9 runs: from 11 s (18 atoms, 25 k-points, cell with vacuum) to 5.5 min (18 atoms, 840 k-points) on 4 vCPUs, summing to 9.3 min.", "HSE06 single point with band energies (9 atoms, 144 k-points, bands at 3 k-points): 25 s on 16 vCPUs (AMD EPYC).", "r²SCAN single point with band energies, 2 runs (9 atoms, bands at 1 k-point): 6 s (144 k-points) and 8 s (245 k-points) on 4 vCPUs (AMD EPYC).", "HSE06 single point, 7 runs (cell with vacuum): from 75 s (18 atoms, 25 k-points) to 2.0 h (72 atoms, 9 k-points) on 16 vCPUs, summing to 3.1 h.", "Together these used 70 vCPU-hours.", "These runs were for 7 cuts of its faces together."]}}